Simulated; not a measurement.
{"reaction": "VCl3(OiPr) → VCl3 + OiPr", "what": "Loss of OiPr from trichloro(isopropoxo)vanadium as a radical, in the gas", "ligands": {"OiPr": "isopropoxo"}, "about": "Each species is calculated as one uncharged molecule in vacuum, in its lowest form found, whatever its form in a real solid, liquid or vapour. Molecules are chosen to fill series, and some have never been made.", "series": ["Loss of OiPr from MCl3(OiPr) as a radical, in the gas", "Loss of X from VCl3X as a radical, in the gas"], "method": {"program": "The DFT code, in Gaussian basis sets, with all electrons and scalar relativity (X2C).", "structures": "Shapes, conformers and spins were searched with the learned potential OrbMol-v2. The lowest few of each spin were then relaxed in PBE0-D3(BJ), which also gave the harmonic vibrations. That used x2c-TZVPPall on C and H, and the energies' basis on other atoms.", "energies": "Single points on those structures, each with a search for lower electronic states, in x2c-TZVPPall (quadruple zeta from K on) with added diffuse functions, and with no counterpoise correction. Open shells are unrestricted, and so is a singlet where that lowers it. Each species has the spin that is lowest in ωB97M-V, which is the main method. ωB97M(2) is a double hybrid. Its second-order term can fail badly for a partly filled d shell, above all in the first row.", "CCSD(T)": "On restricted Hartree–Fock orbitals, in x2c-TZVPPall, plus MP2's change on going to x2c-QZVPPall with added diffuse functions. Hf to Hg instead have cc-pwCVTZ-PP and cc-pwCVQZ-PP, with core potentials. The valence is correlated, with any shells just under it, and the rest is frozen. It isn't extrapolated to a complete basis. Where CCSD(T)'s reference wasn't Hartree–Fock's lowest determinant, both runs of MP2 kept that reference, by maximum overlap. ", "thermal_terms": "An ideal gas at 1 bar, of rigid rotors with PBE0-D3(BJ)'s unscaled harmonic vibrations. The entropy of modes under about 100 cm⁻¹ is damped by Grimme's formula. Only one conformer counts, so entropies and free energies of floppy molecules are rough. All the methods share these terms, and the spin–orbit shift.", "charges_and_bond_orders": "Intrinsic charges and spin populations come from the DFT code's own form of intrinsic atomic orbitals, and bond orders are Wiberg–Mayer indices in similar orbitals.", "spin_orbit_coupling": "Only degenerate radicals' first-order lowering is counted, from their PBE0 orbitals, or for a free atom from the DFT code's built-in PBE atom."}, "check_against_measurements": "This reaction counts as unchecked, as the check had too few cases like it. On 30 measured transition metals' bond enthalpies (nearly all to F, Cl or methyl, and none of them to Zr or Hf), ωB97M-V is off by a mean of 18 kJ/mol (4.8%), and passes the marks that were set beforehand.", "check_of_the_search": "Of 139 random reactions that were searched again, with 2.5 times the effort and other random starts, 0 of 263 species and 2 of 32 saddles came out over 4 kJ/mol lower. The largest fall in a barrier was 41 kJ/mol (13%). The reaction enthalpies moved by a mean of 0.1 kJ/mol (0.04%). That leaves out 1 whose repeat hadn't ended.", "doubts": ["Some of these results are doubtful; see the notes after them."], "products_less_reactants": {"enthalpy_at_298_K_kJ_per_mol": {"ωB97M-V": 308.9, "PBE0-D3(BJ)": 314.1, "r²SCAN-D4": 349.7, "ωB97M(2)": 357.9, "CCSD(T)": 349.8}, "agreement": "The 5 values agree on its sign. They span 49 kJ/mol, or 16% of ωB97M-V's.", "its_parts_kJ_per_mol": {"ωB97M-V electronic energy": 320.2, "spin–orbit shift": -1.0, "PBE0-D3(BJ) zero-point energy": -11.5, "heating to 298 K": 1.1}, "PBE0-D3(BJ)_entropy_at_298_K_J_per_mol_K": 182, "ωB97M-V_Gibbs_energy_at_1_bar_kJ_per_mol": {"298 K": 255, "500 K": 216, "700 K": 177}, "D3(BJ)_dispersion's_part_of_PBE0's_value_kJ_per_mol": 15.6}, "the_broken_bond_in_PBE0-D3(BJ)": {"ligand": "OiPr", "distances_Å": {"V–O": 1.705}, "bond_order": 1.19, "relaxed_force_constant_N_per_m": 458, "ligand's_intrinsic_charge_e": -0.17, "ligand's_Bader_charge_e": -0.37, "electronic_energy_to_part_the_unrelaxed_fragments_kJ_per_mol": 364, "their_relaxation_afterwards_kJ_per_mol": {"the rest": -30, "the ligand": -8}}, "ceilings_on_the_rate": {"method": "A rough ceiling, as no path was searched: the equilibrium constant, times the rate at which the two products would rejoin if every collision of hard spheres 5 Å across did so, and at most kT/h. A barrier to rejoining, a change of spin or the need to line up makes the real rate lower, perhaps by powers of ten. It's the forward rate alone, in the high-pressure limit, so a small molecule at a reactor's pressure can be far slower, and a surface far faster. The rates aren't checked against measurements, and an error of 10 kJ/mol changes one 8-fold at 300 °C. The methods share their entropies, whose error can be tenfold too, and isn't in the spread.", "200 °C": {"log10_of_the_rate_per_s": {"ωB97M-V": -14.6, "PBE0-D3(BJ)": -15.2, "r²SCAN-D4": -19.1, "ωB97M(2)": -20.0, "CCSD(T)": -19.1}, "spread_across_methods_in_powers_of_ten": 5.4, "in_ωB97M-V": {"set_by": "the products' parting", "ΔH_kJ_per_mol": 307, "log10_of_the_prefactor_of_exp(−ΔH/RT)_per_s": 19.3}}, "300 °C": {"log10_of_the_rate_per_s": {"ωB97M-V": -8.6, "PBE0-D3(BJ)": -9.1, "r²SCAN-D4": -12.4, "ωB97M(2)": -13.1, "CCSD(T)": -12.4}, "spread_across_methods_in_powers_of_ten": 4.5, "in_ωB97M-V": {"set_by": "the products' parting", "ΔH_kJ_per_mol": 306, "log10_of_the_prefactor_of_exp(−ΔH/RT)_per_s": 19.3}}, "400 °C": {"log10_of_the_rate_per_s": {"ωB97M-V": -4.5, "PBE0-D3(BJ)": -4.9, "r²SCAN-D4": -7.6, "ωB97M(2)": -8.3, "CCSD(T)": -7.6}, "spread_across_methods_in_powers_of_ten": 3.8, "in_ωB97M-V": {"set_by": "the products' parting", "ΔH_kJ_per_mol": 305, "log10_of_the_prefactor_of_exp(−ΔH/RT)_per_s": 19.2}}}, "species": [{"species": "VCl3(OiPr)", "name": "trichloro(isopropoxo)vanadium", "formula": "C3H7Cl3OV", "spin": "doublet", "⟨S²⟩_in_ωB97M-V": 0.76, "starts_relaxed": {"by the learned potential": 24, "by DFT, until clearly higher": 3}, "in_PBE0-D3(BJ)": {"bonds_to_the_centre": [{"ligand": "Cl", "count": 2, "distances_Å": {"V–Cl": 2.158}, "bond_order": 0.93, "relaxed_force_constant_N_per_m": 247, "ligand's_intrinsic_charge_e": -0.38}, {"ligand": "Cl", "count": 1, "distances_Å": {"V–Cl": 2.14}, "bond_order": 0.99, "relaxed_force_constant_N_per_m": 266, "ligand's_intrinsic_charge_e": -0.34}, {"ligand": "OiPr", "count": 1, "distances_Å": {"V–O": 1.705}, "bond_order": 1.19, "relaxed_force_constant_N_per_m": 458, "ligand's_intrinsic_charge_e": -0.17}], "angles_degrees": {"Cl–V–Cl": [107, 111], "Cl–V–O": [106, 116]}, "centre's_charge_e": {"intrinsic": 1.26, "Bader": 1.96}, "centre's_intrinsic_spin_population": 1.02, "dipole_moment_D": 3.64, "highest_filled_level_eV": -7.52, "orbital_gap_eV": 3.64, "zero_point_energy_kJ_per_mol": 269.2, "entropy_at_298_K_J_per_mol_K": 460, "strongest_harmonic_infrared_bands_[cm⁻¹,km/mol]": [[476, 110], [498, 129], [698, 54], [996, 393], [1124, 73]], "atoms_Å": "V 0.000 0.000 0.000; Cl -0.251 1.674 1.338; Cl -1.132 -1.643 0.822; Cl -0.694 0.490 -1.964; C 3.502 0.206 1.452; C 2.432 -0.843 1.255; C 2.971 -2.227 0.978; O 1.639 -0.451 0.121; H 4.149 0.258 0.574; H 3.055 1.186 1.619; H 4.112 -0.048 2.320; H 1.776 -0.870 2.131; H 2.157 -2.933 0.820; H 3.564 -2.567 1.828; H 3.607 -2.216 0.092"}}, {"species": "VCl3", "name": "vanadium trichloride", "formula": "Cl3V", "spin": "triplet", "⟨S²⟩_in_ωB97M-V": 2.016, "spins_tried": ["singlet", "triplet"], "electronic_energies_of_other_low_spins_over_this_one_kJ_per_mol": {"broken-symmetry singlet (a mixture of spins, with ⟨S²⟩ = 0.93 in ωB97M-V)": {"ωB97M-V": 37.4, "PBE0-D3(BJ)": 37.2, "r²SCAN-D4": 33.5, "ωB97M(2)": 37.1}}, "starts_relaxed": {"by the learned potential": 22, "by DFT, until clearly higher": 10}, "in_PBE0-D3(BJ)": {"bonds_to_the_centre": [{"ligand": "Cl", "count": 1, "distances_Å": {"V–Cl": 2.143}, "bond_order": 0.99, "relaxed_force_constant_N_per_m": 260, "ligand's_intrinsic_charge_e": -0.38}, {"ligand": "Cl", "count": 2, "distances_Å": {"V–Cl": 2.154}, "bond_order": 0.94, "relaxed_force_constant_N_per_m": 244, "ligand's_intrinsic_charge_e": -0.4}], "angles_degrees": {"Cl–V–Cl": [114, 123]}, "centre's_charge_e": {"intrinsic": 1.19, "Bader": 1.69}, "centre's_intrinsic_spin_population": 2.1, "dipole_moment_D": 0.61, "highest_filled_level_eV": -7.94, "orbital_gap_eV": 3.92, "zero_point_energy_kJ_per_mol": 9.8, "entropy_at_298_K_J_per_mol_K": 342, "strongest_harmonic_infrared_bands_[cm⁻¹,km/mol]": [[457, 253], [515, 155]], "atoms_Å": "V 0.000 0.000 0.000; Cl -0.416 1.037 -1.829; Cl -1.446 -0.212 1.583; Cl 1.902 -0.922 0.418"}}, {"species": "OiPr", "name": "isopropoxyl radical", "formula": "C3H7O", "smiles": "CC(C)[O]", "spin": "doublet", "⟨S²⟩_in_ωB97M-V": 0.754}], "notes_on_the_results": {"doubts": ["ωB97M-V's reaction energy is 41 kJ/mol below CCSD(T)'s 361 (both electronic), so the main value is unsure.", "The DFT code warned of VCl3 in CCSD(T) (reference not lowest), so that method's value is less sure."]}, "run_times": ["search over shapes, conformers and spins, with the learned potential OrbMol-v2, 3 runs (4 to 15 atoms): 14 to 103 s each on 4 vCPUs (AMD EPYC).", "PBE0-D3(BJ) relaxations and vibrations, in the DFT code (15 atoms): 1,056 s on 8 vCPUs (AMD EPYC).", "single points in four functionals, with PBE0's charges and bond orders, in the DFT code (15 atoms): 388 s on 8 vCPUs (AMD EPYC).", "PBE0-D3(BJ) relaxations and vibrations, in the DFT code, 2 runs (4 to 11 atoms): 35 to 1,504 s each on 4 vCPUs (AMD EPYC).", "single points in four functionals, with PBE0's charges and bond orders, in the DFT code, 3 runs (4 to 11 atoms): 49 to 135 s each on 4 vCPUs (AMD EPYC).", "CCSD(T) in a triple-zeta basis, and MP2 in a quadruple-zeta one, in the DFT code, in which at least one calculation stopped for want of memory (15 atoms): 484 s on 16 vCPUs (AMD EPYC).", "CCSD(T) in a triple-zeta basis, and MP2 in a quadruple-zeta one, in the DFT code (15 atoms): 2,268 s on 32 vCPUs (AMD EPYC).", "CCSD(T) in a triple-zeta basis, and MP2 in a quadruple-zeta one, in the DFT code, 3 runs (4 to 11 atoms): 95 to 175 s each on 8 vCPUs (AMD EPYC).", "PBE0-D3(BJ) single points of the two unrelaxed fragments, in the DFT code (4 atoms): 23 s on 4 vCPUs (AMD EPYC)."]}